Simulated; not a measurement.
{"formula": "FeIr", "space_group": "C2/m", "property": "Bader charges", "method": {"name": "r²SCAN, with Bader's analysis of the density", "program": "our DFT code", "known_error": "In our tests on over 100 crystals, our DFT code's and VASP's mean charges of an element differed by 0.01 e in the median, and by about 0.3 e at most, in perchlorates, where our DFT code's match a calculation with all the electrons."}, "notes": ["A Bader charge is not an oxidation state: in a salt it's usually smaller, and in an alloy it also counts how the atoms share the space.", "Our own script averages the atoms' charges, and gives any maximum of the density on a bond between two like atoms of a non-metal or metalloid to those atoms.", "Electrons between the atoms, as in an electride, count as an atom's unless the density has a maximum there.", "The values leave out spin–orbit coupling.", "The remaining notes are on the crystal's structure and ground state.", "r²SCAN puts the magnetic metals Cr, Fe and Co too low in energy beside many of their compounds, so one that has been made can seem unstable, most of all where that element is among its competing phases.", "r²SCAN can give a metal moments that are too large, or that the real one lacks, and can choose the wrong order."], "structure": {"cell": {"a": 9.981, "b": 2.718, "c": 4.493, "beta": 119.12}, "sites": [["Fe", "4i", 0.121, 0, 0.4504], ["Ir", "4i", 0.3729, 0, 0.0384]], "relaxed_in": "r²SCAN", "starting_structure": "a calculated one from the Alexandria database"}, "values": {"mean_charges_e": {"Fe": 0.66, "Ir": -0.66}, "mean_basin_volumes_Å3": {"Fe": 10.0, "Ir": 16.6}}, "ground_state": {"method": "r²SCAN", "program": "our DFT code", "energy_above_hull_meV_per_atom": 79, "magnetic_order": "antiferromagnetic"}, "notes_on_the_results": {"notes": ["The remaining notes are on the crystal's structure and ground state.", "The crystal lies 79 meV per atom above another structure of this formula, one built by analogy with a form of FeRh, in space group Pm-3m."]}, "run_times": {"this_property": ["Our DFT code, r²SCAN single point with Bader charges (8 atoms, 800 k-points, spin-polarised): 30 s on 16 vCPUs (AMD EPYC)."]}}